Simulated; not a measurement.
{"formula": "TlAlO2", "space_group": "Fd-3m", "property": "refractive index and optical absorption", "method": {"name": "r²SCAN by independent particles, moved to HSE06's gap, without excitons, local fields, phonons or spin–orbit coupling", "program": "dft", "known_error": "In our tests on 54 crystals with direct gaps over 1.2 eV, it missed the refractive index measured below the gap by 3% on average, while Abbe numbers were about a quarter too high, and absorption near the edge was often only half the measured."}, "notes": ["If p, d or f levels of Tl form a band edge, spin–orbit coupling mixes them, which can brighten a weak or forbidden transition, though not one that parity forbids.", "The onsets share the error of HSE06's gap. In our tests on 56 compounds of Tl, Pb or Bi, HSE06 without spin–orbit coupling missed the measured gap by 0.5 eV on average, and was usually too wide.", "Coordinates of k are in the reciprocal axes of the conventional cell.", "The remaining notes are on the crystal's structure and ground state.", "A real form can lie above another if it is made at high pressure or temperature. DFT can also misrank two forms, as r²SCAN puts rutile above anatase, and hcp Co above bcc.", "The gap in r²SCAN is typically 20 to 30% too narrow, by our tests.", "With spin–orbit coupling a gap in r²SCAN is usually too narrow, so it needn't be nearer the real one than the gap without."], "caution": "Some of these results are doubtful; see the notes after them.", "values": {"refractive_index_at_long_wavelengths": 2.13, "electronic_permittivity": 4.55, "refractive_index_at_589_nm": 2.23, "abbe_number": 15, "onset_of_direct_absorption_at_1_per_μm_eV": 3.71, "onset_above_band_gap_eV": 0.27, "onset_of_direct_absorption_at_10_per_μm_eV": 4.29, "direct_absorption_at_589_nm_per_μm": 0, "efficiency_of_an_ideal_solar_cell_0.5_μm_thick_by_direct_absorption_percent": 0.5}, "structure": {"origin_choice": 2, "cell": {"a": 7.997}, "sites": [["Tl", "8a", 0.125, 0.125, 0.125], ["Al", "8b", 0.375, 0.375, 0.375], ["O", "16d", 0.5, 0.5, 0.5]], "relaxed_in": "r²SCAN", "starting_structure": "a measured one from the Crystallography Open Database"}, "ground_state": {"method": "r²SCAN", "program": "dft", "energy_above_hull_meV_per_atom": 58, "magnetic_order": "none"}, "notes_on_the_results": {"notes": ["Every transition is moved up by 0.82 eV, which makes the least direct gap 3.71 eV, as in HSE06. The band gap in HSE06 is 3.44 eV, and without phonons nothing is absorbed between the two.", "The transition across r²SCAN's least direct gap, at a point near k = (0.6, 0.6, 0.21), is weak: its Kane energy 2|p|²/m is 0.08 eV, as a mean over polarisations. The first transition at that point whose mean Kane energy is 1 eV or more lies 0.85 eV higher.", "Up to 11 eV, the mean ε₂, smoothed, has peaks of 8.9 at 4.6 eV, 8.3 at 5.9 eV and 4.2 at 9.2 eV.", "Spin–orbit coupling, which is left out, narrows the least direct gap by 0.84 eV, and may move the onsets by as much. A solar cell's efficiency could be far from this one.", "The remaining notes are on the crystal's structure and ground state.", "Its volume ends 7% larger than in the measured structure from which it began, which is beyond the usual error.", "The crystal's relaxation began in space group R-3m with 8 atoms in the primitive cell, and ended within 0.03 Å of the higher symmetry of space group Fd-3m.", "The crystal lies 58 meV per atom above another structure of this formula, one from Alexandria in space group R32."]}, "run_times": {"this_property": ["HSE06 single point with band energies (8 atoms, 4×4×4 k-mesh, bands at 4 k-points): 11 s on 16 vCPUs (AMD EPYC).", "r²SCAN single point with independent-particle optics, 2 runs (8 atoms, 5×5×5 k-mesh): 5 s (1 k-point for the optics, 14 empty bands) and 1.9 min (27 empty bands) on 4 vCPUs (AMD EPYC).", "Together these used 11 vCPU-minutes."]}}